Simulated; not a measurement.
{"title": "Diffusion of Na through hexagonal NbN, by Nb vacancies", "series": ["Guests in hexagonal NbN, on the Nb site", "Na in conducting nitrides, on a metal's site"], "method": "Plane-wave PAW DFT in our DFT code, in a neutral periodic cell of the ideal crystal, of fixed size, at 0 K, with no zero-point energy or spin–orbit coupling. The learned potential PET-OMat-S 1.0 proposed starting structures, and gives none of the values. r²SCAN relaxed them with quicker settings: a 2×2×2 k-mesh, a smearing of 0.2 eV, coarser grids, larger cores for a host's late metals, and plane waves that fade out around 390 eV. r²SCAN's energies are single points at those structures, on a 6×6×6 mesh (interpolated from a coarser one) with that cutoff at 510 eV and a search for lower electronic and magnetic states, and are extrapolated from a smearing of 0.1 eV to none. PBEsol, RPBE and optB86b-vdW gave single points on the coarse mesh, with spin only where r²SCAN has moments and with those structures stretched to each one's own lattice, and take r²SCAN's correction for the mesh.", "search": "The potential found 9 forms and tried 55 paths between them. r²SCAN then made 10 relaxations, screened the saddles that could matter by single points, and made 9 climbing-image elastic bands, from bent starts. No saddle's vibrations were calculated. The search allows one vacancy, within 5.2 Å of the guest, and at most one host atom on a wrong site, so it leaves out clusters of vacancies. This is diffusion through the perfect lattice, while in a real film grain boundaries are often much faster.", "definitions": "The migration barrier is the highest saddle of the lowest path found on which the guest can travel without end, over the defect's lowest form. The pair has to travel as a whole, so the vacancy must also get round the guest, or leave it and come back. A binding energy is positive where the two attract. The activation energies are the highest saddle over the lone guest on its site, with and without the cost of making the vacancy, and hold at low temperature while few guests are paired. But where a vacancy costs less than the binding energy, most guests on these sites are paired in equilibrium, so the one with equilibrium vacancies counts from the pair, and equals the migration barrier. Clusters aren't allowed for. A guest that prefers another sort of site has to pay that difference too. A removed host atom goes to a reservoir at either of two limits. Each is where the host meets that pure element (body-centred cubic Nb; N₂ gas) or, if that comes first, where the other element's vacancies cost nothing. Each method has its own limits, which are named as in r²SCAN. These are outer bounds, which ignore antisites, the host's other compounds and any that the guest would form. A relaxation volume is by how much the defect would swell the crystal at a fixed shape (which the bulk modulus also assumes), and directions are on the conventional cell's three axes.", "known_errors": "Against measurements, the main method's activation energies with equilibrium vacancies, taken at a pure element's chemical potential or midway between the two and not at these records' narrower limits, were 51% off on average (2.25 eV, and at worst 101% too high, for Mo in MoSi₂) for 10 cases in TiC, ZrC, NbC, NiAl, MoSi₂, TiSi₂, CoSi₂ and TiN, and 9 were too high. That misses our mark for the values. The other functionals erred alike. The cell's size and the search's limits explain a part. The rest, which wasn't tested, is probably that real samples are off stoichiometry, and diffuse by clusters of defects or along boundaries. So diffusion in a real film may be many decades faster. The barrier wasn't checked apart from the other terms. In tests, a final mesh 1.6 times as dense moved 9 barriers by 0.01 eV on average (0.4% of their size, and 0.03 eV at most), and 21 vacancies' formation energies by 0.03 eV on average (1.4% of their size, and 0.13 eV at most). Cells of twice the size moved 14 barriers by 0.09 eV on average (3.0% of their size, and 0.39 eV at most), and 12 vacancies' formation energies by 0.07 eV on average (2.3% of their size, and 0.29 eV at most). VASP in our DFT code's place moved 7 barriers by 0.01 eV on average (0.3% of their size, and 0.02 eV at most), and 4 vacancies' formation energies by 0.01 eV on average (0.3% of their size, and 0.02 eV at most). The search can miss a lower path or form. Of 53 routes that a test searched again, twice as hard and with other potentials, 4 ended with a saddle or a resting form over 0.1 eV lower, and 2 with one that much higher, by up to 23% of the barrier. Binding energies are less sure in proportion. The denser mesh moved 7 of them by 0.03 eV on average (9% of their size, and 0.06 eV at most), and the larger cells moved 10 by 0.04 eV (10%, and 0.14 eV at most).", "doubts": ["Some of these results are doubtful; see the notes after them."], "host": {"name": "hexagonal NbN", "structure": "WC type", "space_group": "P-6m2 (187)", "r²SCAN lattice constants, Å": [2.953, 2.953, 2.876], "r²SCAN bulk modulus, GPa": 332, "supercell": "128 sites, at least 11.5 Å from their images", "formation energy, eV per atom": {"r²SCAN": -1.33, "PBEsol": -1.33, "RPBE": -0.95, "optB86b-vdW": -1.34}, "r²SCAN mean Bader charges, e": {"Nb": 1.59, "N": -1.59}, "r²SCAN chemical potentials, in eV from the pure elements'": {"Nb-rich": {"Nb": 0.0, "N": -2.66}, "N-rich": {"Nb": -2.66, "N": 0.0}}}, "values": {"migration barrier, eV": {"r²SCAN": 2.66, "PBEsol": 2.63, "RPBE": 2.63, "optB86b-vdW": 2.58}, "vacancy's formation energy, eV": {"against pure Nb": {"r²SCAN": 3.69, "PBEsol": 3.69, "RPBE": 3.07, "optB86b-vdW": 3.71}, "Nb-rich": {"r²SCAN": 3.69, "PBEsol": 3.69, "RPBE": 3.07, "optB86b-vdW": 3.71}, "N-rich": {"r²SCAN": 1.03, "PBEsol": 1.03, "RPBE": 1.17, "optB86b-vdW": 1.04}}, "activation energy with equilibrium vacancies, eV": {"Nb-rich": {"r²SCAN": 5.74, "PBEsol": 5.69, "RPBE": 5.04, "optB86b-vdW": 5.66}, "N-rich": {"r²SCAN": 3.08, "PBEsol": 3.03, "RPBE": 3.13, "optB86b-vdW": 2.98}}, "binding energy of the lowest pair, eV": {"r²SCAN": 0.61, "PBEsol": 0.63, "RPBE": 0.66, "optB86b-vdW": 0.64}, "activation energy at a fixed concentration of vacancies, eV": {"r²SCAN": 2.05, "PBEsol": 2.0, "RPBE": 1.97, "optB86b-vdW": 1.94}, "r²SCAN binding energy of a pair 5.11 Å apart, partly with the quicker settings, eV": -0.05, "the path's highest hop that moves the guest": {"in which": "the guest moves 2.69 Å", "its top over the lowest pair, eV": {"r²SCAN": 0.64, "PBEsol": 0.69, "RPBE": 0.64, "optB86b-vdW": 0.69}}, "directions": "That barrier is for travel within the (0 0 1) plane or any equivalent. A vacancy that goes further than 5.2 Å from the guest wasn't tried, and might open more directions at that barrier.", "migration barrier in all three dimensions (an upper bound), eV": {"r²SCAN": 3.85, "PBEsol": 3.79, "RPBE": 3.57, "optB86b-vdW": 3.74}, "agreement": "r²SCAN, PBEsol, RPBE and optB86b-vdW put the migration barrier from 2.58 to 2.66 eV, a spread of 3% of r²SCAN's value."}, "rates": {"about": "Each is log₁₀ of a rate in s⁻¹, as ν exp(−E/kT) with that functional's energy. ν is 7.5 THz, the frequency in a sine-shaped well of the limiting hop's r²SCAN height, length and mass. That leaves out the entropy and the number of equivalent hops, which can add two or more decades, and an error of 0.1 eV is 0.75 decades at 400 °C.", "one pair's passages over the highest saddle": {"100 °C": {"r²SCAN": -23.1, "PBEsol": -22.6, "RPBE": -22.6, "optB86b-vdW": -22.0}, "400 °C": {"r²SCAN": -7.0, "PBEsol": -6.8, "RPBE": -6.8, "optB86b-vdW": -6.4}, "800 °C": {"r²SCAN": 0.4, "PBEsol": 0.5, "RPBE": 0.5, "optB86b-vdW": 0.8}}}, "the lowest form, in r²SCAN": {"form": "The guest is on a site of Nb, 0.14 Å from its centre. Empty site: Nb (2.8 Å from the guest).", "guest's nearest atoms' distances, Å": {"N": [2.26, 2.26, 2.31, 2.31, 2.43, 2.43], "Nb": [2.82, 2.82, 2.82, 2.88]}, "guest's Bader charge, e": 0.81, "guest's Bader volume, Å³": 6.4, "guest's moment, μB": 0.0, "relaxation volume, Å³": -4.4, "atoms around the guest (x y z from it, Å)": "N 1.33 -0.98 1.55; N 1.33 -0.98 -1.55; N -0.12 1.77 1.48; N -0.12 1.77 -1.48; N -1.69 -0.93 1.48; N -1.69 -0.93 -1.48; Nb 1.36 -2.47 0.00; Nb -0.13 -0.04 2.82; Nb -0.13 -0.04 -2.82; Nb 1.36 2.53 0.00; Nb -1.58 2.55 0.00; Nb -1.61 -2.58 0.00; Nb -3.08 -0.05 0.00"}, "the highest saddle, in r²SCAN": {"on a hop in which": "an atom of Nb moves 1.56 Å", "that atom's nearest atoms' distances, Å": {"N": [2.01, 2.02, 2.24, 2.25], "Na": [2.48]}, "guest's nearest atoms' distances, Å": {"N": [2.18, 2.18, 2.33, 2.33, 2.41, 2.42], "Nb": [2.48, 2.75, 2.79, 2.83]}, "guest's Bader charge, e": 0.78, "guest's Bader volume, Å³": 5.8, "guest's moment, μB": 0.04, "relaxation volume, Å³": -4.7, "atoms around the guest (x y z from it, Å)": "N -1.39 -0.75 1.51; N -1.39 -0.74 -1.51; N 1.66 -0.69 1.48; N 1.67 -0.68 -1.48; N 0.23 1.91 1.46; N 0.23 1.91 -1.46; Nb 1.91 1.59 -0.01; Nb -1.31 -2.42 0.00; Nb -2.79 0.15 0.00; Nb 1.69 -2.27 0.00; Nb 0.20 0.16 2.83; Nb 0.20 0.16 -2.83; Nb -1.21 2.70 0.00"}, "path": {"about": "Energies here are r²SCAN's with the quicker settings, over form A, which is the lowest with the final ones. These hops can be repeated without end, and each round advances the guest by 2.56 Å along [1 -1 0] on average.", "forms": {"A": {"energy, eV": 0.0, "form": "The guest is on a site of Nb, 0.14 Å from its centre. Empty site: Nb (2.8 Å from the guest)."}, "B": {"energy, eV": 2.51, "form": "The guest is on a site of Nb, 0.36 Å from its centre. Empty or shared sites: Nb (3.3 Å from the guest), Nb (3.3 Å from the guest). An atom of Nb (2.4 Å from the guest) lies off the sites, 2.02 Å from an atom of N."}}, "hops": [{"from": "A", "to": "B", "in which": "an atom of Nb moves 1.56 Å", "top, eV": 2.66}, {"from": "B", "to": "A", "in which": "an atom of Nb moves 1.56 Å", "top, eV": 2.66}, {"from": "A", "to": "A", "in which": "an atom of Nb moves 2.73 Å", "top, eV": 2.04}, {"from": "A", "to": "A", "in which": "the guest moves 2.69 Å", "top, eV": 0.65}]}, "notes_on_the_results": {"doubts": ["The final run for the lone guest fell 0.14 eV into another electronic or magnetic state, and the atoms weren't relaxed again."]}, "run_times": ["r²SCAN relaxation of the perfect supercell, in our DFT code (128 atoms): 78 s on 16 vCPUs (AMD EPYC).", "r²SCAN single points at the full cutoff, on the fine mesh with a search for lower electronic states, and on the coarse mesh, in our DFT code, 2 runs (127 to 128 atoms): 542 to 914 s each on 16 vCPUs (AMD EPYC).", "single points in PBEsol, RPBE, optB86b-vdW, in our DFT code, 2 runs (127 to 128 atoms): 111 to 141 s each on 8 vCPUs (AMD EPYC).", "relaxations of a reference crystal or molecule in each functional, in our DFT code, 8 runs (1 to 2 atoms): 7 to 19 s each on 8 vCPUs (AMD EPYC).", "a search for forms and paths with the learned potential PET-OMat-S 1.0, which only proposes structures (127 atoms): 477 s on 8 vCPUs (AMD EPYC).", "a stretch of the search for the lowest path, which is many r²SCAN relaxations and elastic bands, in our DFT code (127 atoms): 186 s on one H100.", "r²SCAN single points at the full cutoff, on the fine mesh with a search for lower electronic states, and on the coarse mesh, in our DFT code, 5 runs (127 to 128 atoms): 50 to 97 s each on one H100.", "single points in PBEsol, RPBE, optB86b-vdW, in our DFT code, 2 runs (127 to 128 atoms): 44 to 95 s each on one H100.", "a search for single sites' forms with the learned potential PET-OMat-S 1.0, which only proposes structures, 2 runs (127 to 128 atoms): 45 to 329 s each on 4 vCPUs (AMD EPYC, Intel Xeon).", "r²SCAN relaxations of one site, in our DFT code, 2 runs (127 to 128 atoms): 106 to 113 s each on 8 vCPUs (AMD EPYC, AMD EPYC 9755)."]}